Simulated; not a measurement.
{"fragment": "AlH(CH3)", "formula": "AlCH4", "covered_by": "Cl*, 7 in the cell, or 7.5 a nm²", "face": "NiAl(110)", "about": "Part of a network of reactions for the thermal atomic layer deposition of NiAl on itself. The slab was cut from the crystal at rev-vdW-DF2's lattice (a = 2.881 Å), and is 6.2 Å thick, with its lowest 50% of atoms held and Al and Ni outermost. In rev-vdW-DF2 it had the lowest surface energy of 8 endings of 5 low-index faces that aren't polar, each in its smallest cell, at chemical potentials midway between those of the film's equilibria with its two neighbouring solids. In rev-vdW-DF2's tests of this slab with Cl, CO and an adatom, a finer k-mesh than the energies' moved an energy of adsorption by up to 0.02 eV (1.2%), a wider cell (where the site was the same) by 0.01 eV (1.1%), and more held layers by 0.04 eV (2.9%), where the percentages are of those energies' mean size.", "method": "Plane-wave PAW DFT in our DFT code. rev-vdW-DF2 made the structures and vibrations, from starts that learned potentials proposed, and r²SCAN+rVV10, optB88-vdW and RPBE are single points on those structures. optB88-vdW is close kin to rev-vdW-DF2, so their agreement shows little. RPBE has no dispersion, so it binds large fragments too weakly, to the slab and to each other. A star marks what is adsorbed. Energies are electronic, with no zero-point energy unless they say so. PET-MAD ran with D3 dispersion. The slab is Al32Ni32, with its lowest 32 atoms held, in a cell of 0.94 nm² by 25 Å, with a dipole correction. Its k-mesh is 2×2 shifted for structures and 3×3 for energies, which are extrapolated from a Gaussian smearing of 0.2 eV. Each energy had a search for lower electronic states. rev-vdW-DF2's also tested for a magnet, and the other methods have spin only where it found one. In a bond or a structure the slab's atoms are marked (s) and the layer's (l), and z is from the slab's highest atom under the layer alone. Atoms count as bonded within 1.22 times the sum of their covalent radii plus 0.1 Å, and hollows of different stacking aren't told apart. Wavenumbers are with the slab held still, so by the reduced mass the stretch of a bond to one of its atoms is too low, by up to about half where that atom is much the lighter. The layer is held still too, so the stretch of a heavy atom's bond to one of its light atoms can be several times too low. The layer's copies are spectators, and whatever the equation names is added to them. Every structure has that same count, which stay whole on the slab but are arranged anew, and its energy is taken against the layer alone, as its own search arranged it, which needn't be the lowest way. What is added can squeeze the spectators into the rest of a small cell, which can cost more than on a wide face at this coverage. Only a metal atom that is added, bare or in a complex, may bond to spectators, and not if one of its ligands is their like. Any other bond to one counts as another species, and so as another step. Whether such a layer would form, or last at a process's temperature, isn't tested here.", "the_layer_alone_in_rev-vdW-DF2": {"copies_by_their_bonds": {"Cl to 2 Al and 1 Ni": 7}}, "known_errors": ["Against 9 binding energies of H, O and small molecules on Ru, Rh and Ir, derived from measurements, the mean absolute error was 0.33 eV (29% of the mean size) in rev-vdW-DF2, 0.49 (43%) in r²SCAN+rVV10, 0.33 (29%) in optB88-vdW and 0.29 (25%) in RPBE. In rev-vdW-DF2, all of them were too strong. RPBE's error is mostly that of NH₃ and two alkanes, which it binds too weakly or not at all. In rev-vdW-DF2, 7 differences between them of over 0.2 eV (0.61 on average) were 25% off, and 100% had the right sign. So rev-vdW-DF2 missed our pass mark (0.2 eV and 25%, with differences under 50% off and 85% right in sign). Trends between faces are barely tested. No measured case had a halogen, a precursor or a large ligand, or was on Mo or a compound.", "In all 26 whole reactions that were checked against tabulated enthalpies (of metal halides, carbonyls and RuO₄), all four methods put the way from the gaseous precursor to the film too far uphill, by a mean 1.6 to 1.9 eV a molecule (47% to 57% of the mean size). Their spread doesn't show this error, and how it's shared among the steps is unknown.", "That check is of clean faces. Among spectators only two values were checked, water's binding among O on Ru and CO's barrier to burning among O on Rh (with 0.44 of a layer, against the measured 0.5), and the mean absolute error was 0.18 eV (20% of the mean size) in rev-vdW-DF2, 0.33 (37%) in r²SCAN+rVV10, 0.18 (21%) in optB88-vdW and 0.27 (30%) in RPBE. These are too few for a pass.", "A lower arrangement may exist. A fragment that is no step's reactant has seldom had such a start.", "Of 161 random states and tops on covered faces, a search twice as long from another seed found one lower by over 0.1 eV for 29 (18%), by 1.12 eV at most, and only a higher one for 25. It found one for 1 of the 2 that had none.", "In 14 random cases with no spin in the narrower cells, VASP's r²SCAN+rVV10 gave the saddles' heights over their two ends within 0.008 eV of this program's on average (1.0% of their mean size), and 0.04 eV at worst."], "search": "The learned potential PET-MAD relaxed 72 starts, and then 32 changes to the lowest. Some were set aside, as a spectator rose out of contact with the slab (18 starts); it broke up (5 starts). Another learned potential relaxed the lowest again. DFT relaxed 5 of the proposed structures.", "reaction": "Al(solid) + CH4(g) → AlH(CH3)*", "its_energy_eV": {"covered": {"rev-vdW-DF2": -0.86, "r²SCAN+rVV10": -0.99, "optB88-vdW": -1.01, "RPBE": -0.27, "range": "0.74 eV, 95% of their mean size (0.15 eV without RPBE)", "signs": "agree"}, "clean": {"rev-vdW-DF2": -0.49, "r²SCAN+rVV10": -0.67, "optB88-vdW": -0.54, "RPBE": -0.11}}, "rise_from_the_clean_face_eV": {"rev-vdW-DF2": -0.37, "r²SCAN+rVV10": -0.32, "optB88-vdW": -0.47, "RPBE": -0.16, "range": "0.31 eV, 94% of their mean size (0.15 eV without RPBE)", "signs": "agree"}, "in_rev-vdW-DF2": {"bonded": "Al to 2 Al and 2 Ni; H to 1 Ni; Al to a spectator's Cl", "bonded_on_the_clean_face": "Al to 2 Al and 2 Ni; H to 1 Ni", "bonds_to_the_slab_Å": {"Al1–Ni(s)": [2.45, 2.56], "Al1–Al(s)": [2.8, 2.94], "H6–Ni(s)": [1.56]}, "own_bonds_Å": {"Al1–C2": 1.95, "C2–H3": 1.1, "C2–H4": 1.1, "C2–H5": 1.1, "Al1–H6": 1.93}, "bader_charge_e": 0.95, "bader_charges_e": {"Al1": 2.04, "C2": -0.71, "H3": 0.01, "H4": 0.02, "H5": 0.01, "H6": -0.43}, "work_function_eV": {"the_layer_alone": 5.04, "with_it": 5.24}, "wavenumbers_cm-1": "84 120 136 165 216 264 455 636 649 684 757 1171 1390 1397 1615 2940 3018 3030", "to_the_nearest_spectators_Å": ["Al1–Cl(l) 2.31", "H5–Cl(l) 3.14", "H6–Cl(l) 3.16"], "structure_Å": "Al1 0.00 0.00 1.89; C2 0.92 -0.13 3.61; H3 0.64 -1.05 4.14; H4 0.62 0.74 4.22; H5 2.02 -0.12 3.50; H6 -0.79 -1.68 1.34; Al(s) 1.67 -1.31 -0.13; Al(s) -1.80 1.08 0.03; Ni(s) -0.80 -1.30 -0.17; Ni(s) 0.71 0.94 -0.25; Cl(l) -2.08 0.87 2.40; Cl(l) 4.48 0.15 1.57; Cl(l) -3.70 -2.84 1.75"}, "run_times": ["a search for a fragment's layers with the learned potential PET-MAD (80 atoms): 1,263 s on 16 vCPUs (AMD EPYC).", "anneals by molecular dynamics, and relaxations with a learned potential, and not DFT (71 atoms): 109 s on one shared H100.", "relaxations with a learned potential, and not DFT, 2 runs (71 to 77 atoms): 2 s each on one shared H100.", "rev-vdW-DF2 relaxation of a slab in our DFT code, 10 runs (71 to 77 atoms): 41 to 360 s each on 16 vCPUs (AMD EPYC, Intel Xeon).", "rev-vdW-DF2 single point on a slab in our DFT code, with a search for lower electronic states, 4 runs (71 to 77 atoms): 23 to 385 s each on 16 vCPUs (AMD EPYC, Intel Xeon).", "a search for a fragment's poses with the learned potential PET-MAD (70 atoms): 159 s on 16 vCPUs (AMD EPYC).", "a search for a fragment's poses among spectators with the learned potential PET-MAD (77 atoms): 361 s on 16 vCPUs (AMD EPYC).", "r²SCAN+rVV10 single point on a slab in our DFT code, with a search for lower electronic states, 2 runs (71 to 77 atoms): 231 to 243 s each on 16 vCPUs (Intel Xeon).", "optB88-vdW single point on a slab in our DFT code, with a search for lower electronic states, 2 runs (71 to 77 atoms): 61 to 79 s each on 16 vCPUs (AMD EPYC, Intel Xeon).", "RPBE single point on a slab in our DFT code, with a search for lower electronic states, 2 runs (71 to 77 atoms): 24 to 40 s each on 16 vCPUs (AMD EPYC).", "rev-vdW-DF2 force constants of an adsorbate by finite differences in our DFT code (77 atoms): 567 s on 16 vCPUs (AMD EPYC)."]}